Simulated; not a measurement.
{"formula": "BaCaFe4O8", "space_group": "P-31m", "property": "band gap and magnetic moments under pressure", "method": {"name": "r²SCAN+U (U = 2.5 eV on Fe), from cells of slightly less and more volume with the shape and atoms relaxed, at 0 K", "program": "dft", "known_error": "In our tests of r²SCAN on nine mostly stiff crystals without moments, the gap's dE/d ln V was on average 1.0 eV from the measured one and its dE/dP 7 meV per GPa, though a soft crystal's error per GPa can be many times that, and those tests say nothing of a magnet's slopes."}, "notes": ["The remaining notes are on the crystal's structure and ground state.", "In our tests on oxides, the gap in r²SCAN with a U missed measured ones by 0.5 eV on average, and was about as often too wide as too narrow.", "r²SCAN+U can choose the wrong magnetic order, or give one to a crystal that really has none."], "caution": "Some of these results are doubtful; see the notes after them.", "values": {"gap_slope_with_pressure_meV_per_GPa": 2.3, "gap_slope_with_log_volume_eV": -0.24, "least_direct_gap_slope_with_log_volume_eV": -0.2, "log_moment_slope_with_log_volume": 0.11, "hydrostatic_bulk_modulus_GPa": 102}, "structure": {"cell": {"a": 5.421, "c": 7.698}, "sites": [["Ba", "1a", 0, 0, 0], ["Ca", "1b", 0, 0, 0.5], ["Fe", "4h", "1/3", "2/3", 0.2402], ["O", "2c", "1/3", "2/3", 0], ["O", "6k", 0.3319, 0, 0.3029]], "relaxed_in": "r²SCAN+U (U = 2.5 eV on Fe)", "starting_structure": "a measured one from the Crystallography Open Database"}, "ground_state": {"method": "r²SCAN+U", "program": "dft", "energy_above_hull_meV_per_atom": 0, "band_gap_eV": 3.65, "magnetic_order": "antiferromagnetic"}, "notes_on_the_results": {"notes": ["With 2% less and more volume (steps of 0.02 in ln V), and the shape and atoms relaxed, in the same magnetic order, the pressure changes by +2.15 and −1.95 GPa, which is a bulk modulus of 102 GPa. Each 1% of volume changes a by 0.26% and c by 0.48%.", "The r²SCAN+U gap changes by +4 meV when squeezed and by −5 meV when stretched, so dE/d ln V is −0.24 eV and dE/dP is 2.3 meV per GPa.", "The least direct gap changes by +3 meV when squeezed and by −5 meV when stretched, so its dE/d ln V is −0.20 eV and its dE/dP is 2.0 meV per GPa.", "The integral of the spin density's size, which is 1.21 μB per atom, changes by −0.23% when squeezed and by +0.22% when stretched, so d ln m/d ln V is 0.11.", "A slope of under 1 eV in the volume is within the method's error, so even its sign is unsure."]}, "run_times": {"this_property": ["r²SCAN+U relaxation in a fixed cell, 5 runs (14 atoms, 245 k-points, spin-polarised): from 10 s (1 step) to 25 s (4 steps) on 16 vCPUs (AMD EPYC), summing to 97 s.", "r²SCAN+U single point with band energies, 3 runs (14 atoms, 245 k-points, bands at 39 k-points, spin-polarised): 11 to 13 s each on 16 vCPUs (AMD EPYC), summing to 35 s.", "Together these used 35 vCPU-minutes."]}}